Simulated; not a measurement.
{"formula": "NiV3O8", "space_group": "C2", "property": "effective masses", "method": {"name": "r²SCAN+U without spin–orbit coupling or phonons, as the bare bands' conductivity masses, averaged over each edge's carriers at 300 K", "program": "The DFT code and BoltzTraP2 26.3.1"}, "notes": ["A carrier's mass is the harmonic mean over directions.", "The distance to the next band is the least at one k-point, among the states within 0.1 eV of the edge.", "The moments are held in their order, which a real crystal may have lost at 300 K. Another order, even of nearly the same energy, can halve or double a heavy mass.", "These masses can depend strongly on the U, and with the same U two codes differed by a quarter in one of our tests. Real carriers in such a crystal may hop as small polarons, which are left out.", "The remaining notes are on the crystal's structure and ground state.", "In our tests on oxides, the gap in r²SCAN with a U missed measured ones by 0.5 eV on average, and was about as often too wide as too narrow.", "r²SCAN+U can choose the wrong magnetic order, or give one to a crystal that really has none."], "caution": "Some of these results are doubtful; see the notes after them.", "structure": {"cell": {"a": 8.132, "b": 7.558, "c": 7.542, "beta": 92.91}, "sites": [["Ni", "2a", 0, 0, 0], ["V", "2b", 0, 0.6321, 0.5], ["V", "4c", 0.1935, 0.327, 0.2481], ["O", "4c", 0.0666, 0.4998, 0.3257], ["O", "4c", 0.0772, 0.1556, 0.1871], ["O", "4c", 0.1679, 0.7672, 0.5732], ["O", "4c", 0.1999, 0.9001, 0.9188]], "relaxed_in": "r²SCAN+U (U = 2.4 eV on Ni and 1 eV on V)", "starting_structure": "a calculated one from the Alexandria database"}, "values": {"electron_mass_mₑ": 30, "electron_masses_by_direction_mₑ": {"at 12° from [10−1]": 25, "along b": 26, "at 16° from [101]": 47}, "electron_density_of_states_mass_mₑ": 14, "effective_density_of_conduction_states_at_300_K_per_cm3": 1.4e+21, "distance_to_the_next_conduction_band_of_its_spin_eV": 0.16, "hole_mass_mₑ": 10, "hole_masses_by_direction_mₑ": {"at 9° from a": 6.6, "along b": 8.1, "at 9° from the normal to the ab plane": 39}, "hole_density_of_states_mass_mₑ": 8.2, "effective_density_of_valence_states_at_300_K_per_cm3": 5.9e+20, "distance_to_the_next_valence_band_of_its_spin_eV": 1.69}, "ground_state": {"method": "r²SCAN+U", "program": "dft", "energy_above_hull_meV_per_atom": 117, "magnetic_order": "antiferromagnetic"}, "notes_on_the_results": {"notes": ["The gap of these bands, 0.92 eV, is well under HSE06's, 2.33, but HSE06 can overstate the gaps of such compounds, so either may be the nearer.", "The magnetic cell is twice as large as the crystal's primitive cell. That folds the bands, so the next band can be the same one, brought from another wavevector.", "The remaining notes are on the crystal's structure and ground state.", "Another structure of this formula, one from the Materials Project in space group Cm, lies 57 meV per atom below the crystal.", "In rougher runs, whose k-points may differ, another magnetic order has nearly the lowest one's energy, and a gap in r²SCAN+U that is about 0.4 eV narrower."], "on_the_method": {"known_error": "We have no test on magnets or on bands as narrow as its electrons' and holes', whose masses depend strongly on the functional and the U, and whose real carriers often hop as small polarons."}}, "run_times": {"this_property": ["r²SCAN+U single point with band energies, 4 runs (24 atoms, 96 k-points, spin-polarised): from 46 s (bands at 40 k-points) to 3.0 min (bands at 320 k-points) on 16 vCPUs (AMD EPYC), summing to 9.1 min.", "BoltzTraP2, band interpolation and Boltzmann transport (24 atoms, 10 bands, 239 irreducible k-points): 5 s on 4 vCPUs (AMD EPYC).", "Together these used 2.4 vCPU-hours."]}}